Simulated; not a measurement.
{"material": "amorphous Ta₀.₆Ga₀.₄O₂.₁ on 4H-SiC", "family": "amorphous insulators on GaN and silicon carbide", "design": {"channel": "4H-SiC", "host": "Ta", "guest": "Ga", "share": 0.4, "nitrogen": 0}, "what": "one cell of amorphous Ta₀.₆Ga₀.₄O₂.₁", "formula": "Ga14Ta20O71", "method": "Quenched from the melt with the learned potential PET-MAD, which also gave the vibrations, and relaxed with its cell in r²SCAN (our DFT code). The gap with vibrations is from one snapshot, so its difference from the gap at rest is noisy. A gap is at Γ. It passes over one filled level for every 20 anions, and up to as many empty ones that are spread over fewer than ten atoms. The optical permittivity is from r²SCAN in VASP.", "check_against_measurements": {"summary": "Barriers for holes were compared with 18 photoemission values from three groups, mostly of simple oxides on GaN. A change of insulator within one group's values was 0.63 eV off, against 1.03 eV for predicting no change, but among the metal oxides alone it was hardly better than predicting no change. Barriers for electrons failed the same check (1.6 eV off, no better than no change), and oxynitrides, the interface's own dipole and the other properties are unchecked.", "properties": {"barrier for holes": {"bar": "missed, with an error in a change of 0.63 eV, where 0.5 was allowed and predicting no change gives 1.03", "least_change_taken_as_resolved": "0.65 eV"}}, "failed": {"barrier for electrons": "an error in a change of 1.63 eV, against a bar of 0.50 and 1.60 for predicting no change"}}, "known_limit": "Against 12 measured cases on GaN and SiC, ten of this method's conduction edges were within about 0.8 eV, as often high as low. MgO's was about 3 eV too low, and that of an oxide of Al and Ti 1.5 eV too high. So a change in the barrier for electrons between insulators was no better than predicting none.", "caveats": ["By our own rule, a cell is partly crystallised if its cations' strongest Bragg peak is over half a perfect crystal's. Glassy ones have 0.15 to 0.4 of it, and some lie between.", "The hybrid's gaps of these glasses can miss those of real films by about 2 eV either way. Silica's is 9.9 eV against a measured 8.9 (Afanas'ev and Stesmans, 2000), and MgO's barriers on GaN are 2.3 eV for holes and 0.1 for electrons, against a measured 1.2 and 2.8 (Supardan and colleagues, 2019)."], "quench_ps": 14.7, "partly_crystallised": false, "density_g_cm3": 6.063, "optical_permittivity_zz": 3.541, "gap_ev": {"r2scan": 4.204, "hse06": 5.31, "dielectric_dependent_pbe0": 6.386, "dielectric_dependent_pbe0_with_vibrations": 6.338}, "cations": {"Ga": {"anions_around": 4.357, "median_bond_angstrom": 1.861}, "Ta": {"anions_around": 5.65, "median_bond_angstrom": 1.962}}, "largest_force_left_ev_angstrom": 0.046, "structure_from_learned_potential": {"lattice_angstrom": [[11.598, 0.0, 0.0], [0.0, 11.598, 0.0], [0.0, 0.0, 11.598]], "sites_fractional": [["Ta", 0.1793, 0.12, 0.6747], ["O", 0.4696, 0.3951, 0.1576], ["Ta", 0.1311, 0.8933, 0.0838], ["Ta", 0.432, 0.699, 0.9538], ["Ga", 0.6705, 0.8497, 0.3374], ["O", 0.0832, 0.0248, 0.7537], ["O", 0.9998, 0.3077, 0.8187], ["Ta", 0.8619, 0.2275, 0.8024], ["O", 0.9088, 0.9003, 0.6615], ["O", 0.2176, 0.371, 0.973], ["Ta", 0.3111, 0.2439, 0.9498], ["O", 0.5295, 0.2796, 0.4496], ["O", 0.5532, 0.7483, 0.3263], ["O", 0.8789, 0.072, 0.4849], ["O", 0.8645, 0.6595, 0.0435], ["O", 0.9933, 0.7844, 0.182], ["O", 0.6798, 0.4007, 0.0256], ["Ga", 0.5247, 0.4268, 0.0131], ["O", 0.4781, 0.8584, 0.8951], ["O", 0.1885, 0.6052, 0.6321], ["O", 0.6214, 0.6494, 0.5305], ["Ta", 0.02, 0.6194, 0.0312], ["O", 0.8704, 0.3801, 0.1706], ["Ga", 0.8346, 0.7917, 0.1263], ["Ga", 0.3564, 0.7894, 0.2397], ["O", 0.4562, 0.0615, 0.4911], ["Ta", 0.5044, 0.6244, 0.4241], ["O", 0.2466, 0.9373, 0.9851], ["O", 0.8346, 0.8432, 0.8863], ["O", 0.9535, 0.5521, 0.3163], ["O", 0.0204, 0.9057, 0.3994], ["O", 0.1681, 0.3436, 0.2913], ["O", 0.6864, 0.2963, 0.2469], ["O", 0.4346, 0.9239, 0.2082], ["Ga", 0.248, 0.6839, 0.4902], ["O", 0.6665, 0.7948, 0.7472], ["O", 0.0712, 0.5088, 0.1359], ["Ta", 0.0077, 0.4004, 0.25], ["Ga", 0.6951, 0.0352, 0.1492], ["O", 0.0035, 0.9758, 0.9948], ["O", 0.7047, 0.2581, 0.8461], ["O", 0.5409, 0.1654, 0.715], ["Ga", 0.1969, 0.7293, 0.7356], ["Ga", 0.9201, 0.219, 0.5199], ["O", 0.1014, 0.1407, 0.3749], ["Ta", 0.3593, 0.9351, 0.5692], ["O", 0.3859, 0.592, 0.5422], ["O", 0.1944, 0.017, 0.5352], ["Ga", 0.1102, 0.4071, 0.8624], ["O", 0.2555, 0.8045, 0.5982], ["O", 0.8027, 0.7849, 0.2818], ["O", 0.2754, 0.1746, 0.0857], ["O", 0.287, 0.0969, 0.2975], ["Ta", 0.4437, 0.0385, 0.3181], ["Ta", 0.5403, 0.3303, 0.2869], ["O", 0.6049, 0.7149, 0.9727], ["O", 0.1232, 0.6925, 0.3956], ["O", 0.6414, 0.0104, 0.8738], ["O", 0.3212, 0.994, 0.7213], ["O", 0.9025, 0.7427, 0.4819], ["Ta", 0.9759, 0.7101, 0.3426], ["O", 0.2255, 0.4003, 0.5013], ["O", 0.4589, 0.5419, 0.9359], ["O", 0.321, 0.9128, 0.4037], ["Ta", 0.7633, 0.2828, 0.0911], ["Ga", 0.6345, 0.7888, 0.5987], ["O", 0.44, 0.3852, 0.6446], ["O", 0.7179, 0.8811, 0.4931], ["O", 0.0415, 0.248, 0.1525], ["O", 0.7257, 0.8965, 0.073], ["O", 0.4875, 0.8452, 0.5844], ["Ta", 0.1617, 0.9894, 0.3631], ["O", 0.373, 0.715, 0.0993], ["Ga", 0.9663, 0.1148, 0.0978], ["Ga", 0.1821, 0.1973, 0.2123], ["O", 0.8274, 0.1172, 0.176], ["Ga", 0.1325, 0.2865, 0.4436], ["O", 0.6272, 0.997, 0.2904], ["Ta", 0.6651, 0.845, 0.8978], ["O", 0.8786, 0.0709, 0.8078], ["O", 0.6396, 0.1561, 0.0521], ["O", 0.0758, 0.2178, 0.5893], ["Ta", 0.5787, 0.1571, 0.8822], ["O", 0.2081, 0.8642, 0.23], ["O", 0.0708, 0.8008, 0.7982], ["Ta", 0.2938, 0.4677, 0.624], ["O", 0.423, 0.0986, 0.9166], ["O", 0.9722, 0.3266, 0.4087], ["O", 0.3097, 0.2029, 0.5941], ["O", 0.2313, 0.1871, 0.8198], ["O", 0.5417, 0.4871, 0.3563], ["O", 0.0384, 0.5441, 0.8935], ["O", 0.0869, 0.0285, 0.1871], ["Ga", 0.3605, 0.9609, 0.8768], ["O", 0.22, 0.415, 0.7513], ["O", 0.4834, 0.1774, 0.2501], ["Ta", 0.885, 0.9124, 0.5087], ["O", 0.8769, 0.2208, 0.9887], ["O", 0.8373, 0.2595, 0.6449], ["O", 0.3116, 0.7118, 0.8422], ["Ta", 0.9642, 0.9209, 0.8237], ["O", 0.1253, 0.7408, 0.0171], ["O", 0.4709, 0.2992, 0.9303], ["Ta", 0.4654, 0.2341, 0.5901], ["O", 0.3507, 0.6839, 0.359]]}, "structure_after_r2scan": {"lattice_angstrom": [[11.739, 0.338, -0.042], [0.338, 11.729, 0.044], [-0.042, 0.044, 11.409]], "sites_fractional": [["Ta", 0.176, 0.1166, 0.6748], ["O", 0.4612, 0.3999, 0.159], ["Ta", 0.1372, 0.8885, 0.0791], ["Ta", 0.4477, 0.7045, 0.9539], ["Ga", 0.6721, 0.8504, 0.3415], ["O", 0.082, 0.0295, 0.7565], ["O", 0.9761, 0.319, 0.8245], ["Ta", 0.8507, 0.2308, 0.7997], ["O", 0.9141, 0.907, 0.6552], ["O", 0.2096, 0.3751, 0.9603], ["Ta", 0.3063, 0.2463, 0.9466], ["O", 0.5079, 0.2873, 0.4525], ["O", 0.5717, 0.7409, 0.3331], ["O", 0.8771, 0.0698, 0.4746], ["O", 0.8681, 0.6706, 0.045], ["O", 0.002, 0.7751, 0.1853], ["O", 0.6695, 0.3902, 0.0287], ["Ga", 0.5164, 0.424, 0.0112], ["O", 0.4882, 0.8631, 0.8966], ["O", 0.1998, 0.6135, 0.6411], ["O", 0.6227, 0.6397, 0.5455], ["Ta", 0.0221, 0.6251, 0.0303], ["O", 0.859, 0.3818, 0.176], ["Ga", 0.8441, 0.7988, 0.1344], ["Ga", 0.3672, 0.7971, 0.2396], ["O", 0.4524, 0.0612, 0.4895], ["Ta", 0.5153, 0.6194, 0.4284], ["O", 0.2498, 0.9365, 0.9834], ["O", 0.8406, 0.8496, 0.8835], ["O", 0.9601, 0.5525, 0.3222], ["O", 0.0309, 0.9017, 0.4012], ["O", 0.1591, 0.3399, 0.289], ["O", 0.68, 0.2854, 0.2551], ["O", 0.4407, 0.9268, 0.2056], ["Ga", 0.2645, 0.6811, 0.4896], ["O", 0.6758, 0.7925, 0.7507], ["O", 0.0597, 0.5027, 0.1295], ["Ta", 0.999, 0.3999, 0.2494], ["Ga", 0.6955, 0.0367, 0.1531], ["O", 0.0055, 0.972, 0.9944], ["O", 0.6931, 0.2549, 0.8391], ["O", 0.5298, 0.159, 0.7153], ["Ga", 0.2089, 0.7397, 0.7378], ["Ga", 0.9179, 0.2131, 0.5123], ["O", 0.0991, 0.1408, 0.3737], ["Ta", 0.3634, 0.9327, 0.5671], ["O", 0.3881, 0.5721, 0.5325], ["O", 0.1955, 0.0147, 0.5347], ["Ga", 0.0907, 0.4095, 0.8564], ["O", 0.2676, 0.8036, 0.5944], ["O", 0.817, 0.808, 0.2928], ["O", 0.2663, 0.1782, 0.0816], ["O", 0.2831, 0.0955, 0.2923], ["Ta", 0.4414, 0.0436, 0.3148], ["Ta", 0.5345, 0.3321, 0.2894], ["O", 0.6157, 0.7167, 0.9771], ["O", 0.1397, 0.6795, 0.3953], ["O", 0.6427, 0.0098, 0.8739], ["O", 0.3224, 0.9942, 0.7206], ["O", 0.9198, 0.7414, 0.4887], ["Ta", 0.9919, 0.7054, 0.3485], ["O", 0.2112, 0.4071, 0.4935], ["O", 0.4699, 0.5478, 0.9294], ["O", 0.3261, 0.9157, 0.4], ["Ta", 0.761, 0.2787, 0.1005], ["Ga", 0.6422, 0.7818, 0.6007], ["O", 0.4177, 0.3723, 0.6607], ["O", 0.7217, 0.8752, 0.4987], ["O", 0.0323, 0.2445, 0.1517], ["O", 0.7293, 0.8988, 0.0759], ["O", 0.4953, 0.8438, 0.583], ["Ta", 0.1619, 0.989, 0.3612], ["O", 0.3881, 0.7189, 0.1006], ["Ga", 0.9641, 0.1106, 0.1011], ["Ga", 0.1754, 0.1974, 0.2109], ["O", 0.8257, 0.1133, 0.1806], ["Ga", 0.1285, 0.2856, 0.4468], ["O", 0.625, 0.9977, 0.2931], ["Ta", 0.6721, 0.8461, 0.9015], ["O", 0.8775, 0.0752, 0.8064], ["O", 0.6375, 0.1559, 0.0533], ["O", 0.0681, 0.2159, 0.5883], ["Ta", 0.5751, 0.1559, 0.8845], ["O", 0.2146, 0.8629, 0.2286], ["O", 0.0791, 0.8088, 0.7974], ["Ta", 0.2783, 0.4635, 0.6226], ["O", 0.4226, 0.0993, 0.92], ["O", 0.9658, 0.3259, 0.4064], ["O", 0.2955, 0.2026, 0.5822], ["O", 0.2297, 0.1879, 0.816], ["O", 0.5582, 0.4856, 0.3549], ["O", 0.033, 0.554, 0.8883], ["O", 0.0846, 0.022, 0.1873], ["Ga", 0.3652, 0.9637, 0.8792], ["O", 0.1866, 0.4067, 0.7327], ["O", 0.4772, 0.1825, 0.2512], ["Ta", 0.8866, 0.9112, 0.5003], ["O", 0.8682, 0.2147, 0.9909], ["O", 0.8324, 0.2543, 0.638], ["O", 0.3259, 0.7301, 0.8424], ["Ta", 0.9641, 0.9252, 0.8211], ["O", 0.1335, 0.7363, 0.0182], ["O", 0.4628, 0.2997, 0.9309], ["Ta", 0.449, 0.2287, 0.5904], ["O", 0.368, 0.6938, 0.3608]]}, "run_times": ["r²SCAN and HSE06 on the channel's crystal in our DFT code (8 atoms): 8 s on 16 vCPUs (Intel Xeon).", "melt, quench and vibrations of the glass with PET-MAD, 6 runs (105 atoms): 2,636 to 2,889 s each on 4 vCPUs (AMD EPYC).", "r²SCAN relaxation of the glass in our DFT code, 6 runs (105 atoms): 192 to 932 s each on 16 vCPUs (AMD EPYC, Intel Xeon).", "levels of the glass in our DFT code, once with HSE06 and twice with dielectric-dependent PBE0, 6 runs (105 atoms): 303 to 545 s each on 16 vCPUs (AMD EPYC, Intel Xeon).", "melt and quench of the insulator on the channel with PET-MAD, 10 runs (273 atoms): 771 to 1,525 s each on 16 vCPUs (AMD EPYC, Intel Xeon).", "r²SCAN relaxation of the stack in our DFT code, 10 runs (369 atoms): 169 to 576 s each on 16 vCPUs (AMD EPYC, Intel Xeon)."]}